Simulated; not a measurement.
{"formula": "SrAuIn2", "space_group": "P2_1/m", "property": "Bader charges", "method": {"name": "r²SCAN, with Bader's analysis of the density", "program": "our DFT code", "known_error": "In our tests on over 100 crystals, our DFT code's and VASP's mean charges of an element differed by 0.01 e in the median, and by about 0.3 e at most, in perchlorates, where our DFT code's match a calculation with all the electrons."}, "notes": ["Sites are numbered by element in the order of the structure's list, and are given only where an element's atoms differ by 0.05 e or more.", "A Bader charge is not an oxidation state: in a salt it's usually smaller, and in an alloy it also counts how the atoms share the space.", "Our own script averages the atoms' charges, and gives any maximum of the density on a bond between two like atoms of a non-metal or metalloid to those atoms.", "Electrons between the atoms, as in an electride, count as an atom's unless the density has a maximum there.", "The values leave out spin–orbit coupling."], "caution": "The crystal's structure or ground state is in some doubt; see the notes after the results.", "values": {"mean_charges_e": {"Sr": 1.38, "Au": -1.1, "In": -0.14}, "charges_of_unlike_sites_e": {"In1": -0.55, "In2": 0.27}, "mean_basin_volumes_Å3": {"Sr": 21.5, "Au": 28.8, "In": 30.1}}, "structure": {"cell": {"a": 5.405, "b": 4.916, "c": 8.364, "beta": 96.2}, "sites": [["Sr", "2e", 0.0232, 0.25, 0.197], ["Au", "2e", 0.1837, 0.25, 0.6064], ["In", "2e", 0.486, 0.25, 0.9052], ["In", "2e", 0.6728, 0.25, 0.5551]], "relaxed_in": "r²SCAN", "starting_structure": "a calculated one from the Alexandria database"}, "ground_state": {"method": "r²SCAN", "program": "our DFT code", "energy_above_hull_meV_per_atom": 77, "magnetic_order": "none"}, "notes_on_the_results": {"notes": ["The remaining notes are on the crystal's structure and ground state.", "Another structure of this formula, one built by analogy with a form of CaAuIn₂, in space group Cmcm, lies 71 meV per atom below the crystal."]}, "run_times": {"this_property": ["Our DFT code, r²SCAN single point with Bader charges (8 atoms, 400 k-points): 12 s on 16 vCPUs (Intel Xeon)."]}}